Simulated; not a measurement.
{"formula": "TiVMo2", "space_group": "P4/mmm", "property": "relaxed structure and formation energy", "method": {"name": "r²SCAN", "program": "dft", "known_error": "On alloys and other crystals with few anions or none in our tests, it missed measured formation enthalpies by 0.05 eV per atom and volumes by 1.5% on average. Its competing phases and elements may have used any of our builds. Put on one zero, their energies agreed within 0.13 meV per atom in nine of ten, but about one magnetic run in fifty ended in another state."}, "notes": ["A learned potential took the relaxation's first steps, and DFT finished it. No distortion of lower symmetry was looked for, except any that an order of spins or orbitals brings, so the crystal may be unstable against one.", "The hull is built from a list of measured and predicted phases of these elements, in the same method. Most of those were relaxed by a learned potential and then loosely by DFT, which in a few left the potential's cell as it was.", "In our tests the cohesive energies of 22 transition metals missed by 0.4 eV per atom on average, and a compound carries its elements' errors in proportion.", "The states at the Fermi level are averaged over about 0.1 eV.", "The formation energy is relative to ω-Ti (lower in r²SCAN than its usual form), bcc V and bcc Mo.", "Our list of phases has no other structure of this formula, so none was compared."], "structure": {"cell": {"a": 3.086, "c": 6.294}, "sites": [["Ti", "1a", 0, 0, 0], ["V", "1b", 0, 0, 0.5], ["Mo", "2h", 0.5, 0.5, 0.2616]], "relaxed_in": "r²SCAN", "before_relaxation": {"source": "a calculated one from the Alexandria database", "space_group": "P4/mmm", "cell": {"a": 3.107, "c": 6.288}, "sites": [["Ti", "1a", 0, 0, 0], ["V", "1b", 0, 0, 0.5], ["Mo", "2h", 0.5, 0.5, 0.2595]]}}, "values": {"formation_energy_eV_per_atom": -0.062, "energy_above_hull_meV_per_atom": 64, "cohesive_energy_eV_per_atom": 5.22, "band_gap_eV": 0.0, "states_at_fermi_level_per_eV_per_atom": 1.3, "unenhanced_sommerfeld_coefficient_mJ_per_K2_per_mol_of_atoms": 3.07, "density_g_per_cm3": 8.05, "volume_Å3_per_atom": 14.98, "magnetic_order": "none", "dimensions_of_bonding": 3, "is_polar": false, "nearest_neighbours_Å": {"V–Mo": 2.65, "Ti–Mo": 2.73}, "neighbours": {"Ti": "8 Mo at 2.73 Å, 4 Ti at 3.09 Å and 2 V at 3.15 Å", "V": "8 Mo at 2.65 Å, 4 V at 3.09 Å and 2 Ti at 3.15 Å", "Mo": "4 V at 2.65 Å, 4 Ti at 2.73 Å and 6 Mo (1 at 3.00, 4 at 3.09 and 1 at 3.29 Å)"}, "lowest_mixture_of_other_formulas": [{"formula": "V3Mo2", "space_group": "R-3m", "share_of_atoms": 0.417, "formation_energy_eV_per_atom": -0.121, "structure_is_by_analogy": true}, {"formula": "TiMo2", "space_group": "I4/mmm", "share_of_atoms": 0.375, "formation_energy_eV_per_atom": -0.147, "structure_is_from": "OQMD"}, {"formula": "Ti3Mo2", "space_group": "R-3m", "share_of_atoms": 0.208, "formation_energy_eV_per_atom": -0.101, "structure_is_by_analogy": true}], "energy_above_that_mixture_meV_per_atom": 64}, "notes_on_the_results": {"notes": ["No lower state came from starting with parallel or opposed spins."]}, "run_times": {"relaxation_and_ground_state": ["The learned potential PET-OMat, first guess at the structure, which DFT may not use (4 atoms): 9 s on 4 vCPUs (Intel Xeon).", "r²SCAN single point, 15 runs: from 6 s (4 atoms, 144 k-points, spin-polarised) to 17 s (8 atoms, 256 k-points, spin-polarised, light settings) on 4 vCPUs, summing to 2.6 min.", "r²SCAN relaxation (4 atoms, 576 k-points, 5 steps): 8 s on 4 vCPUs (AMD EPYC).", "r²SCAN relaxation (4 atoms, 3,388 k-points, 5 steps): 11 s on 16 vCPUs (AMD EPYC).", "r²SCAN single point with band energies (4 atoms, 810 k-points, bands at 325 k-points): 13 s on 4 vCPUs (Intel Xeon).", "Together these used 15 vCPU-minutes."]}}